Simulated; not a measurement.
{"formula": "In5Ga2Sn2", "space_group": "C2/m", "property": "Mössbauer parameters", "of": {"nucleus": "119Sn"}, "method": {"name": "r²SCAN", "program": "dft", "known_error": "In our tests its isomer shifts missed 27 measured ones by 0.12 mm/s on average, and its splittings were typically a quarter off, and too large for tin(II)."}, "notes": ["The parameters are for atoms at rest. Velocities are for the γ ray of 23.87 keV. The splitting has the sign of eQVzz, for the excited level's tabulated quadrupole moment Q of −132 mb (Stone, IAEA, INDC(NDS)-0833, 2021).", "The isomer shift is against CaSnO₃ or SnO₂, from the density at the nucleus by a straight line that is fitted to the measured shifts of 27 sites. How well it ranks similar crystals hasn't been tested.", "Spin–orbit coupling is left out, which can move the gradients at and beside In and Sn. In our tests it moved some heavy elements' by next to nothing, and Bi's in Bi₂Se₃ by over half.", "The remaining notes are on the crystal's structure and ground state.", "r²SCAN puts grey tin, the reference for Sn, about 0.1 eV per atom too far below white tin, the metal (against the real difference in Mehl et al., arXiv:2010.07168). So a metal's formation energy can be about 0.1 eV too high for each Sn atom, as our fit to measured intermetallics also finds, with a wide scatter. That changes its energy above the hull only where elemental Sn is a competing phase."], "values": {"sites": {"Sn": {"isomer_shift_mm_per_s": 2.68, "quadrupole_splitting_mm_per_s": -0.3, "Vzz_1e21_V_per_m2": 3.57, "asymmetry": 0.24, "Vzz_axis": "towards a neighbouring In"}}}, "structure": {"cell": {"a": 13.598, "b": 4.523, "c": 7.7, "beta": 97.04}, "sites": [["In", "2a", 0, 0, 0], ["In", "4i", 0.148, 0, 0.5494], ["In", "4i", 0.3315, 0, 0.9207], ["Ga", "4i", 0.2468, 0, 0.2571], ["Sn", "4i", 0.466, 0, 0.291]], "relaxed_in": "r²SCAN", "starting_structure": "a calculated one from the Alexandria database"}, "ground_state": {"method": "r²SCAN", "program": "dft", "energy_above_hull_meV_per_atom": 60, "magnetic_order": "none"}, "notes_on_the_results": {"notes": ["By Löwdin's projections, Sn's valence shell holds 1.52 s and 2.38 p electrons, of which the p orbital along the axis of Vzz holds 0.76 electrons, and the two across it 0.81 each on average. These counts move charge from anions to cations, so they compare only between sites with like neighbours, and to about 0.03 electron. In our tests an imbalance of under 0.2 electron followed the gradient poorly. In a few test crystals an s electron was worth about +3.6 mm/s of shift, and a p electron −0.4."]}, "run_times": {"this_property": ["r²SCAN single point with electric field gradients, 2 runs (9 atoms): 38 s (784 k-points) and 41 s (1,728 k-points) on 16 vCPUs (Intel Xeon).", "r²SCAN single point (9 atoms, 432 k-points): 20 s on 16 vCPUs (Intel Xeon).", "Together these used 26 vCPU-minutes."]}}